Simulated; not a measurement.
{"formula": "C5N5S3Cl", "space_group": "P2_1/c", "property": "relaxed structure and formation energy", "method": {"name": "r²SCAN+rVV10", "program": "dft", "known_error": "On crystals of molecules or chains in our tests, it missed measured formation enthalpies by 0.07 eV per atom and volumes by 3% on average. Its competing phases and elements may have used any of our builds. Put on one zero, their energies agreed within 0.13 meV per atom in nine of ten, but about one magnetic run in fifty ended in another state."}, "notes": ["A learned potential took the relaxation's first steps, and DFT finished it. No distortion of lower symmetry was looked for, except any that an order of spins or orbitals brings, so the crystal may be unstable against one.", "The hull is built from a list of measured and predicted phases of these elements, in the same method. Most of those were relaxed by a learned potential and then loosely by DFT, which in a few left the potential's cell as it was.", "The cohesive energy is relative to free atoms, and not to free molecules.", "A label such as C1 counts that element's sites, in the structure's order.", "The formation energy is relative to graphite, N₂ molecules, orthorhombic S₈ and Cl₂ molecules.", "Our list of phases has no other structure of this formula, so none was compared."], "caution": "Some of these results are doubtful; see the notes after them.", "structure": {"cell": {"a": 10.795, "b": 6.05, "c": 13.628, "beta": 89.86}, "sites": [["C", "4e", 0.1929, 0.019, 0.2924], ["C", "4e", 0.2036, 0.5401, 0.4434], ["C", "4e", 0.2093, 0.2088, 0.3509], ["C", "4e", 0.2357, 0.0136, 0.6038], ["C", "4e", 0.2616, 0.6826, 0.0465], ["N", "4e", 0.1797, 0.6382, 0.7453], ["N", "4e", 0.1761, 0.7261, 0.4916], ["N", "4e", 0.3125, 0.0625, 0.946], ["N", "4e", 0.3191, 0.106, 0.6575], ["N", "4e", 0.3158, 0.2487, 0.8942], ["S", "4e", 0.0953, 0.097, 0.8711], ["S", "4e", 0.4138, 0.7286, 0.5614], ["S", "4e", 0.4549, 0.5111, 0.1562], ["Cl", "4e", 0.0888, 0.1198, 0.6002]], "relaxed_in": "r²SCAN+rVV10", "before_relaxation": {"source": "a measured one from the Crystallography Open Database", "space_group": "P2_1/c", "cell": {"a": 10.947, "b": 6.065, "c": 14.001, "beta": 90.48}, "sites": [["C", "4e", 0.193, 0.0251, 0.2933], ["C", "4e", 0.2075, 0.5378, 0.4455], ["C", "4e", 0.211, 0.2147, 0.3523], ["C", "4e", 0.2357, 0.0079, 0.6055], ["C", "4e", 0.2625, 0.6873, 0.0484], ["N", "4e", 0.1779, 0.6272, 0.747], ["N", "4e", 0.1781, 0.7234, 0.4945], ["N", "4e", 0.3143, 0.0604, 0.9468], ["N", "4e", 0.3168, 0.1006, 0.6582], ["N", "4e", 0.3167, 0.2475, 0.8933], ["S", "4e", 0.0995, 0.0958, 0.8755], ["S", "4e", 0.413, 0.7298, 0.5631], ["S", "4e", 0.4524, 0.5142, 0.1569], ["Cl", "4e", 0.0907, 0.1115, 0.6014]]}}, "values": {"formation_energy_eV_per_atom": 0.302, "energy_above_hull_meV_per_atom": 357, "cohesive_energy_eV_per_atom": 4.92, "band_gap_eV": 1.87, "gap_is_direct": false, "least_direct_gap_eV": 1.96, "density_g_per_cm3": 1.95, "volume_Å3_per_atom": 15.89, "magnetic_order": "none", "dimensions_of_bonding": 0, "is_polar": false, "nearest_neighbours_Å": {"C–N": 1.16, "N–S": 1.63, "C–Cl": 1.71, "C–S": 1.72}, "neighbours": {"C1": "1 N at 1.16 Å and 1 C at 1.41 Å (N–C–C 179°)", "C2": "2 N at 1.33 and 1.34 Å (125° apart) and 1 S at 1.74 Å", "C3 and C5": "1 N at 1.31 to 1.32 Å, 1 C at 1.41 to 1.45 Å (N–C–C 121 to 122°) and 1 S at 1.72 to 1.74 Å", "C4": "1 N at 1.29 Å, 1 C at 1.45 Å (N–C–C 122°) and 1 Cl at 1.71 Å", "N1": "1 C at 1.16 Å", "N2": "2 C at 1.31 and 1.34 Å (119° apart)", "N3 and N5": "1 N at 1.33 Å and 1 C at 1.32 to 1.33 Å (N–N–C 112 to 114°)", "N4": "1 C at 1.29 Å and 1 S at 1.63 Å (C–N–S 116°)", "S1": "2 C at 1.72 and 1.74 Å (86° apart)", "S2": "1 C at 1.74 Å and 1 S at 2.09 Å (C–S–S 92°)", "S3": "1 N at 1.63 Å and 1 S at 2.09 Å (N–S–S 98°)", "Cl": "1 C at 1.71 Å"}, "lowest_mixture_of_other_formulas": [{"formula": "N2", "space_group": "P4_2/mnm", "share_of_atoms": 0.357, "formation_energy_eV_per_atom": -0.047, "structure_is_from": "the Materials Project"}, {"formula": "C", "share_of_atoms": 0.357}, {"formula": "S2Cl2", "space_group": "Fdd2", "share_of_atoms": 0.143, "formation_energy_eV_per_atom": -0.269, "structure_is_from": "the Materials Project"}, {"formula": "S", "share_of_atoms": 0.143}], "energy_above_that_mixture_meV_per_atom": 357}, "measured": ["Measured at an unlisted temperature: a = 10.947 Å, b = 6.065 Å, c = 14.001 Å and β = 90.48° (Rees et al., Journal of the Chemical Society Perkin Transactions 1, 2002; COD 7204384). The relaxed volume is 4.2% smaller. In the measured cell, the relaxed fractional coordinates put every atom within 0.08 Å of its measured place.", "Measured: volume 16.60 Å³/atom (293 K, diffraction)."], "notes_on_the_results": {"notes": ["The strongest bonds, judged by their lengths, form separate C₅N₅S₃Cl groups, and the shortest contact between those is N–S at 2.95 Å.", "The relaxed crystal is itself among the listed phases, and the Materials Project or the COD lists a sample in its space group.", "No moments survive from a start with parallel spins.", "The band gap is indirect, from Γ to a point near k = (0.46, 0.38, −0.02). The least direct gap lies at a point near k = (0.39, 0.33, −0.03). Here k is in the reciprocal axes of the conventional cell.", "In our tests on crystals of molecules, so narrow a gap in r²SCAN+rVV10 was typically 25 to 40% narrower than HSE06's, which may itself be too narrow."]}, "run_times": {"relaxation_and_ground_state": ["The learned potential PET-MAD, first guess at the structure, which DFT may not use (56 atoms): 24 s on 4 vCPUs (AMD EPYC).", "r²SCAN+rVV10 single point (56 atoms, 12 k-points, spin-polarised): 22 s on 16 vCPUs (Intel Xeon).", "r²SCAN+rVV10 relaxation, 2 runs (56 atoms): 23 s (48 k-points, 2 steps) and 51 s (12 k-points, 11 steps) on 16 vCPUs (Intel Xeon).", "r²SCAN+rVV10 single point with band energies, 3 runs (56 atoms, 12 k-points): from 13 s (bands at 21 k-points) to 60 s (bands at 46 k-points) on 16 vCPUs, summing to 2.0 min.", "Together these used 60 vCPU-minutes."]}}